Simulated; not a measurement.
{"property": "binding energies and charge levels of a defect pair", "host": "β-Si₃N₄", "formula": "Si3N4", "space_group": "P6_3/m", "defect": "Al on a site of Si next to O on a site of N", "symbol": "Al_Si–O_N", "method": "The defects' values and the gaps are calculated by DFT, and not measured. The main ones are the hybrid HSE06's, with PBE0's and r²SCAN's beside them where those were obtained. The program is the DFT code, a plane-wave PAW code, at 420 eV, with one mean-value k-point in each supercell. In every functional the cell is held at r²SCAN's lattice, and the host's sites and the distances between them are r²SCAN's. At each charge r²SCAN relaxed many starts in the small cell (sites, bonds made or broken, spins and random moves), and the best of those in the main cell. HSE06 then relaxed the best few at the charges that might be stable, with further starts where a carrier might settle on one atom. PBE0, whose gap is wider, relaxed HSE06's lowest states again. Charged cells have Kumagai and Oba's correction (Phys. Rev. B 89, 195205), by our own code, with the static permittivity. Band edges are the perfect crystal's in the same functional, a hybrid's from a coarse mesh plus r²SCAN's change to a fine one, and they aren't shifted to the measured gap. As a check of the size, r²SCAN's lowest structures were relaxed again in the large cell. There is no spin–orbit coupling, dispersion term or vibrational energy. Each run's spin is collinear and fixed. Open shells with no net spin were tried only on dangling bonds in a covalent crystal, or where some moments had turned over by themselves. Holes on separate anions were mostly tried only with parallel spins, so their net spin is undecided.", "known_error": "Against 60 measured levels of pairs, most of them in Si and none a deep one in an oxide, this method's HSE06 missed by 0.09 eV on average and by at most 0.42, so close levels or spins may be in the wrong order, and 14 of the 60 came out metastable or at or beyond a band's edge. Against 18 measured binding energies HSE06 missed by 0.21 eV on average and by at most 0.74, nearly always binding too strongly. Other functionals' values weren't checked against measurements. Levels in wide-gap oxides and nitrides are probably less sure, since they move with the share of exact exchange. The large cell moved about 95% of r²SCAN's levels and bindings by 0.09 eV or less, though it tends to move a layered host's further. Searching 61 defects again, with three times the random moves, found a lower state in HSE06 for 5 of them, by 0.2 to 0.5 eV, and at 7 of 183 stable charges.", "definitions": "The two parts are nearest neighbours of their kinds of site, and an interstitial lies beside its partner or on an atom beside it. A binding energy is the separate parts' energy less the pair's, so it's positive where they attract. At a fixed charge the parts share it in the cheapest way that their counted states allow, which may leave a hole (h⁺) or an electron (e⁻) to the crystal. At a given Fermi level each has its own stable charge, and electrons come and go at that level. A neutral defect is the lowest of its neutral state and its charged ones with their carriers given to the crystal, at the band's edge or self-trapped. Each charge has the lowest sites, shape and spin that were found for it, so a level may join states on unlike sites. Levels are thermodynamic. Stable charges, structures and unlabelled values are HSE06's. A level at or just beyond an edge is of a localised state, and may lie inside the real gap, above all where HSE06's is too narrow. Another functional's values are for the same charges, from its own valence band, and may lie outside its own gap. They're left out where no such state was obtained in it, or its lowest isn't counted. A state isn't counted if a carrier has over 30% of its weight spread on the far half of the atoms, so shallow, hydrogen-like levels are missing, and such a donor or acceptor shows as charged across the gap. Nor is one in which the host breaks down at an extreme charge, by joining its anions with more holes than the parts bring or by further atoms leaving their sites, though most that have a milder charge's shape do count, as do most pairs with v_O at +2. Such states weren't searched in full. A state's energy is its cell's less the perfect cell's, with its electrons exchanged at the valence band's top and no reservoir for its atoms. Its nearest atoms are in Å from its middle. An atom's moment is the spin in its share of the cell, which can be a neighbour's dangling bond's. A small v is a vacancy.", "notes_with_values_in_HSE06_unless_they_name_another_method": ["Some of these results are doubtful; see the notes after them."], "band_gap_eV": {"HSE06": 5.78, "PBE0": 6.54, "r2SCAN": 4.99}, "binding_energies": {"at_fixed_charge": [{"reaction": "Al_Si(-1) + O_N(+1) → Al_Si–O_N(0)", "binding_eV": {"HSE06": 1.34, "PBE0": 1.34, "r2SCAN": 1.32, "r2SCAN_in_the_large_cell": 1.33}}, {"reaction": "Al_Si(-1) + O_N(-1) → Al_Si–O_N(-2)", "binding_eV": {"HSE06": -0.24, "PBE0": -0.24, "r2SCAN": -0.23, "r2SCAN_in_the_large_cell": -0.22}}], "by_fermi_level_in_HSE06": [{"fermi_level": "the valence band's top", "reaction": "Al_Si(0) + O_N(+1) + e⁻ → Al_Si–O_N(0)", "binding_eV": {"HSE06": 0.74}}, {"fermi_level": "mid-gap", "reaction": "Al_Si(-1) + O_N(+1) → Al_Si–O_N(0)", "binding_eV": {"HSE06": 1.34}}, {"fermi_level": "the conduction band's bottom", "reaction": "Al_Si(-1) + O_N(-3) → Al_Si–O_N(-2) + 2 e⁻", "binding_eV": {"HSE06": -1.42}}], "between_neutral_defects_in_HSE06": {"binding_eV": {"HSE06": 4.89}, "with_their_carriers_in_the_crystal": []}, "further_apart_in_r2SCAN": {"charge": 0, "about": "Some pairings beyond nearest neighbours, on the nearest pair's kinds of site, each relaxed once at its spin, with no search. A negative energy means that it's bound more strongly.", "pairings": [{"sites_apart_Å": 3.38, "energy_above_the_nearest_pair_eV": {"r2SCAN": 0.82}}, {"sites_apart_Å": 3.91, "energy_above_the_nearest_pair_eV": {"r2SCAN": 0.81}}]}}, "stable_charges_in_HSE06": [0, -2], "charge_transition_levels": [{"transition": "(0/-2)", "above_valence_band_eV": {"HSE06": 4.74, "PBE0": 5.12, "r2SCAN": 4.1, "r2SCAN_in_the_large_cell": 4.09}, "below_conduction_band_in_HSE06_eV": 1.04}], "levels_of_metastable_charges_between": [{"transition": "(0/-1)", "above_valence_band_eV": {"HSE06": 5.31, "r2SCAN": 4.58}, "below_conduction_band_in_HSE06_eV": 0.46}, {"transition": "(-1/-2)", "above_valence_band_eV": {"HSE06": 4.16, "r2SCAN": 3.61}, "below_conduction_band_in_HSE06_eV": 1.61}], "parts_alone": {"Al_Si": {"stable_charges_in_HSE06": [0, -1], "charge_transition_levels": [{"transition": "(0/-1)", "above_valence_band_eV": {"HSE06": 0.59, "PBE0": 0.97, "r2SCAN": 0.18, "r2SCAN_in_the_large_cell": 0.17}, "below_conduction_band_in_HSE06_eV": 5.18}]}, "O_N": {"stable_charges_in_HSE06": [1, -1, -3], "charge_transition_levels": [{"transition": "(+1/-1)", "above_valence_band_eV": {"HSE06": 3.95, "PBE0": 4.34, "r2SCAN": 3.32, "r2SCAN_in_the_large_cell": 3.32}, "below_conduction_band_in_HSE06_eV": 1.83}, {"transition": "(-1/-3)", "above_valence_band_eV": {"HSE06": 5.18, "PBE0": 5.57, "r2SCAN": 4.53, "r2SCAN_in_the_large_cell": 4.54}, "below_conduction_band_in_HSE06_eV": 0.59}], "levels_of_metastable_charges_between": [{"transition": "(+1/0)", "above_valence_band_eV": {"HSE06": 4.14, "PBE0": 4.53, "r2SCAN": 3.44, "r2SCAN_in_the_large_cell": 3.43}, "below_conduction_band_in_HSE06_eV": 1.63}, {"transition": "(0/-1)", "above_valence_band_eV": {"HSE06": 3.75, "PBE0": 4.14, "r2SCAN": 3.21, "r2SCAN_in_the_large_cell": 3.21}, "below_conduction_band_in_HSE06_eV": 2.02}, {"transition": "(-2/-3)", "above_valence_band_eV": {"HSE06": 4.42, "r2SCAN": 3.74}, "below_conduction_band_in_HSE06_eV": 1.36}]}}, "states": [{"method": "HSE06", "charge": 0, "stable_for_fermi_levels_eV": [0.0, 4.74], "net_spin_μB": 0, "structure": "One O lies on a 3-fold site of N, with 2 Si at 1.73 Å and 1 Al at 1.89 Å. One Al lies on a 4-fold site of Si, with 3 N at 1.81 Å and 1 O at 1.89 Å. Those two atoms are 1.89 Å apart.", "energy_eV": {"HSE06": -85.168}, "of_which_Kumagai_Oba_correction_eV": 0, "nearest_atoms": ["O -0.13 -0.94 0.00", "Al 0.13 0.94 0.00", "Si 1.30 -1.92 0.00", "Si -1.76 -1.54 0.00", "N 0.96 1.38 1.54", "N 0.96 1.38 -1.54", "N -1.56 1.59 0.00"]}, {"method": "HSE06", "charge": -1, "stable_for_fermi_levels_eV": null, "net_spin_μB": 1, "structure": "One Si lies between the sites, with 3 N at 1.73 to 1.75 Å. One O lies on a 3-fold site of N, with 1 Si at 1.59 Å and 1 Al at 1.74 Å. One Al lies on a 4-fold site of Si, with 1 O at 1.74 Å and 3 N at 1.84 to 1.85 Å. A 4-fold site of Si is empty, 1.13 Å from the Si, 1.83 Å from the O and 2.92 Å from the Al. Its largest moments, in μB, are 0.60 on Si.", "energy_eV": {"HSE06": -79.858}, "of_which_Kumagai_Oba_correction_eV": 0.228}, {"method": "HSE06", "charge": -2, "stable_for_fermi_levels_eV": [4.74, 5.78], "net_spin_μB": 0, "structure": "One Si lies between the sites, with 3 N at 1.82 to 1.88 Å. One O lies on a 3-fold site of N, with 1 Si at 1.58 Å and 1 Al at 1.73 Å. One Al lies on a 4-fold site of Si, with 1 O at 1.73 Å and 3 N at 1.84 to 1.87 Å. A 4-fold site of Si is empty, 1.50 Å from the Si, 1.85 Å from the O and 2.91 Å from the Al.", "energy_eV": {"HSE06": -75.696}, "of_which_Kumagai_Oba_correction_eV": 0.869, "nearest_atoms": ["Si 1.67 -1.43 0.00", "O -1.22 0.25 0.00", "Al -0.79 1.93 0.00", "Si -2.66 -0.41 0.00", "N 0.52 -1.78 -1.44", "N 0.52 -1.78 1.45", "N 1.74 0.39 0.00", "N 0.03 2.51 1.54", "N 0.03 2.51 -1.54", "N -2.47 2.75 0.00"]}, {"method": "HSE06", "charge": -3, "stable_for_fermi_levels_eV": null, "net_spin_μB": 1, "structure": "One Si lies between the sites, with 1 O at 1.60 Å and 3 N at 1.74 to 1.75 Å. One Al lies 0.51 Å from a 4-fold site of Si, with 1 O at 1.87 Å and 3 N at 1.91 to 2.07 Å. One O lies between the sites, with 1 Si at 1.60 Å and 1 Al at 1.87 Å. A 4-fold site of Si is empty, 1.07 Å from the Si, 4.14 Å from the Al and 2.68 Å from the O. A 3-fold site of N is empty, 2.53 Å from the Si, 1.37 Å from the Al and 1.98 Å from the O. The two empty sites are 3.30 Å apart. Its largest moments, in μB, are 0.28 on Si, 0.28 on Si and 0.12 on Al.", "energy_eV": {"HSE06": -68.878}, "of_which_Kumagai_Oba_correction_eV": 1.893}, {"method": "HSE06", "charge": -4, "stable_for_fermi_levels_eV": null, "net_spin_μB": 0, "structure": "One Si lies between the sites, with 1 O at 1.60 Å and 3 N at 1.75 Å. One Al lies 0.60 Å from a 4-fold site of Si, with 1 O at 1.89 Å, 3 N at 1.99 to 2.12 Å and 2 Si at 2.51 Å. One O lies between the sites, with 1 Si at 1.60 Å and 1 Al at 1.89 Å. A 4-fold site of Si is empty, 1.08 Å from the Si, 4.05 Å from the Al and 2.68 Å from the O. A 3-fold site of N is empty, 2.52 Å from the Si, 1.23 Å from the Al and 2.04 Å from the O. The two empty sites are 3.30 Å apart.", "energy_eV": {"HSE06": -64.127}, "of_which_Kumagai_Oba_correction_eV": 3.346}, {"method": "HSE06", "charge": -5, "stable_for_fermi_levels_eV": null, "net_spin_μB": 1, "structure": "One O lies between the sites, with 1 Si at 1.68 Å and 1 Al at 1.82 Å. One Al lies 0.72 Å from a 4-fold site of Si, with 1 O at 1.82 Å and 3 N at 1.85 to 1.87 Å. A 3-fold site of N is empty, 2.06 Å from the O and 2.70 Å from the Al. Those two atoms are 1.82 Å apart. Of the host's other atoms, these have drawn together: Si–Si from 3.05 to 2.35 Å and Si–Si from 3.05 to 2.35 Å. Of the host's other atoms, these have drawn apart: N–Si from 1.73 to 2.59 Å. Its largest moments, in μB, are 0.24 on Si, 0.16 on Si and 0.16 on Si.", "energy_eV": {"HSE06": -57.151}, "of_which_Kumagai_Oba_correction_eV": 5.2}], "search": {"charges_tried": [-6, -5, -4, -3, -2, -1, 0, 1, 2], "r2SCAN_relaxations_in_the_small_cell": 557, "r2SCAN_relaxations_in_the_main_cell": 46, "HSE06_relaxations": 18}, "host_crystal": {"lattice": "relaxed in r²SCAN", "primitive_cell_Å": ["0.0000 0.0000 -2.9056", "3.8027 -6.5865 0.0000", "-7.6055 0.0000 0.0000"], "atoms_Å": ["Si -4.0126 -3.9121 -2.1792", "Si 0.2099 -2.6744 -0.7264", "Si 1.3817 -5.4311 -0.7264", "Si -5.1844 -1.1554 -2.1792", "Si -2.2112 -1.5190 -2.1792", "Si -1.5916 -5.0676 -0.7264", "N -3.8027 -2.1955 -2.1792", "N 0.0000 -4.3910 -0.7264", "N -2.4278 -4.6168 -2.1792", "N -1.3750 -1.9697 -0.7264", "N -4.8211 -4.4109 -0.7264", "N 1.0184 -2.1756 -2.1792", "N 1.4094 -6.3806 -2.1792", "N -5.2121 -0.2059 -0.7264"], "static_permittivity_in_r2SCAN_xx_yy_zz": [7.7, 7.7, 7.7], "supercells": {"small": {"atoms": 84, "nearest_image_Å": 9.6}, "main": {"atoms": 168, "nearest_image_Å": 13.2, "matrix": [[0, 2, 1], [0, 1, -1], [-4, -1, 0]], "k_point": [0.105, -0.188, -0.292]}, "large": {"atoms": 336, "nearest_image_Å": 16.3}}}, "notes_on_the_results": {"notes_with_values_in_HSE06_unless_they_name_another_method": ["Al_Si–O_N(-2) has more of the host's atoms off their sites than at 0, so its further carriers may be held by the rearranged host as much as by the defect.", "O_N(0) has more of the host's atoms off their sites than at +1, so its further carriers may be held by the rearranged host as much as by the defect.", "O_N(-1) has more of the host's atoms off their sites than at +1, so its further carriers may be held by the rearranged host as much as by the defect.", "O_N(-3) has more of the host's atoms off their sites than at +1, so its further carriers may be held by the rearranged host as much as by the defect.", "O_N(-3) has more electrons than such parts usually hold, near the conduction band, so some may be the host's own."]}, "run_times": ["search of many r²SCAN relaxations, four at a time, in the small cell, 13 runs (84 atoms): 623 to 1,648 s each on 16 vCPUs (AMD EPYC).", "r²SCAN relaxation, in the main cell, 49 runs: 33 to 169 s each on 8 vCPUs (AMD EPYC, Intel Xeon).", "HSE06 band edges, in the primitive cell (14 atoms): 13 s on 32 vCPUs (AMD EPYC).", "r²SCAN band edges, in the primitive cell, 2 runs (14 atoms): 4 to 16 s each on 32 vCPUs (AMD EPYC).", "HSE06 relaxation, in the main cell, 19 runs: 5 to 13 s each on one H100.", "r²SCAN relaxation, in the large cell: 35 s on 32 vCPUs (AMD EPYC).", "r²SCAN relaxation, in the large cell, 3 runs: 5 to 6 s each on one H100.", "PBE0 relaxation, in the main cell, 4 runs: 5 to 6 s each on one H100.", "PBE0 band edges, in the primitive cell (14 atoms): 11 s on 32 vCPUs (AMD EPYC)."]}